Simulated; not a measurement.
{"formula": "CoNi5As", "space_group": "P4/mmm", "property": "orbital make-up of the electronic states", "method": {"name": "r²SCAN, with Löwdin's projections of the states", "program": "our DFT code", "known_error": "In our tests on 61 crystals, our DFT code and VASP agreed within 0.05 eV on a centre and 1 point on a share nine times in ten, but another choice of orbitals often changes a share by 10 to 60% of itself, and typically moves a centre by 0.1 eV, or by 0.3 for an early metal's d and 0.7 for a metal's p."}, "notes": ["Our DFT code projects the states on free atoms' orbitals, made orthogonal by Löwdin's method, and our own script averages over energy, so counts and shares are approximate.", "A shell's centre is the mean energy of the middle 80% of its filled states, over all its element's atoms, and its marks are the means around their 10% and 90% points. Its count includes its share of the bonds, so a formally empty shell has one too.", "Energies are from the Fermi level, and states are counted down to −12 eV, or −17 for As 4s and As 4p. A shell may have gaps between its marks, so its centre is a mean and needn't be a level. Weight in a distant band can pull a mark far out, and the centre too.", "Densities of states are of both spins, and are converged to about 5%, except beside narrow peaks and in dips. Those at the Fermi level are averaged over about 0.1 eV, so beside a steep edge they take in its tail.", "The rest of the states lies in shells that aren't named, such as most elements' outer s, or in no orbital, as between the atoms. Most metals' empty p shells aren't projected on, so their neighbours' counts and shares take in part of that weight.", "The remaining notes are on the crystal's structure and ground state.", "r²SCAN puts the magnetic metals Cr, Fe and Co too low in energy beside many of their compounds, so one that has been made can seem unstable, most of all where that element is among its competing phases.", "r²SCAN can give a metal moments that are too large, or that the real one lacks, and can choose the wrong order."], "structure": {"cell": {"a": 3.552, "c": 6.506}, "sites": [["Co", "1a", 0, 0, 0], ["Ni", "1c", 0.5, 0.5, 0], ["Ni", "4i", 0, 0.5, 0.2656], ["As", "1d", 0.5, 0.5, 0.5]], "relaxed_in": "r²SCAN", "starting_structure": "a calculated one from the Alexandria database"}, "values": {"filled_shells": {"Co 3d": {"electrons_per_atom": 7.6, "centre_eV": -3.12, "lower_mark_eV": -4.8, "upper_mark_eV": -0.8}, "Ni 3d": {"electrons_per_atom": 8.9, "centre_eV": -2.2, "lower_mark_eV": -4.2, "upper_mark_eV": -0.9}, "As 4s": {"electrons_per_atom": 1.6, "centre_eV": -12.67, "lower_mark_eV": -13.7, "upper_mark_eV": -6.8}, "As 4p": {"electrons_per_atom": 3.9, "centre_eV": -5.21, "lower_mark_eV": -7.2, "upper_mark_eV": -1.9}}, "states_at_the_fermi_level_per_eV_per_atom": 0.58, "mean_states_per_eV_per_atom_in_ranges_from_the_fermi_level": {"−1.5 to 0 eV": 1.56, "−0.3 to 0 eV": 0.67, "0 to 0.3 eV": 0.64, "0 to 1.5 eV": 0.69}, "shares_at_the_fermi_level_percent": {"Ni 3d": 66, "Co 3d": 21, "As 4p": 4, "As 4s": 1, "the rest": 7}, "states_at_the_fermi_level_per_eV_per_atom_of_its_element": {"Co 3d": 0.86, "Ni 3d": 0.54, "As 4s": 0.034, "As 4p": 0.18}}, "ground_state": {"method": "r²SCAN", "program": "our DFT code", "energy_above_hull_meV_per_atom": 65, "magnetic_order": "antiferromagnetic"}, "notes_on_the_results": {"notes": ["Within 1.5 eV of the Fermi level the density of states, per eV and atom and averaged over about 0.1 eV, is highest (2.86) at −1.35 eV. Within 1.5 eV of the Fermi level it is lowest (0.39) at the upper end of that range."]}, "run_times": {"this_property": ["Our DFT code, r²SCAN single point with density of states (14 atoms, 300 k-points, 1,805-point k-mesh for the density of states, spin-polarised): 40 s on 16 vCPUs (AMD EPYC)."]}}